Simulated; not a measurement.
{"formula": "LaAgAsF", "space_group": "P4/nmm", "property": "refractive index and optical absorption", "method": {"name": "r²SCAN by independent particles, moved to HSE06's gap, without excitons, local fields, phonons or spin–orbit coupling", "program": "dft", "known_error": "In our tests on 54 crystals with direct gaps over 1.2 eV, it missed the refractive index measured below the gap by 3% on average, while Abbe numbers were about a quarter too high, and absorption near the edge was often only half the measured."}, "notes": ["r²SCAN misplaces the f levels of La, so the transitions from or to them are unreliable.", "The onsets share the error of HSE06's gap. In our tests on 80 compounds of Cu or Ag, HSE06 missed the measured gap by 0.35 eV on average, and was usually too narrow.", "The remaining notes are on the crystal's structure and ground state.", "r²SCAN puts Cu's and Ag's filled d levels too high, so such a compound's gap is typically 0.6 to 1.1 eV too narrow, and can close."], "caution": "Some of these results are doubtful; see the notes after them.", "values": {"refractive_index_at_long_wavelengths": 3.56, "electronic_permittivity": 12.7, "refractive_index_at_589_nm": 4.69, "refractive_index_at_589_nm_by_polarisation": {"across c": 4.93, "along c": 4.18}, "birefringence_at_long_wavelengths": 0.596, "birefringence_at_589_nm": 0.756, "abbe_number": null, "onset_of_direct_absorption_at_1_per_μm_eV": 0.48, "onset_above_band_gap_eV": 0.08, "onset_of_direct_absorption_at_10_per_μm_eV": 2.12, "direct_absorption_at_589_nm_per_μm": 7.4, "efficiency_of_an_ideal_solar_cell_0.5_μm_thick_by_direct_absorption_percent": 9.4}, "structure": {"origin_choice": 2, "cell": {"a": 4.114, "c": 9.073}, "sites": [["La", "2c", 0.25, 0.25, 0.3253], ["Ag", "2a", 0.75, 0.25, 0], ["As", "2c", 0.25, 0.25, 0.7982], ["F", "2b", 0.75, 0.25, 0.5]], "relaxed_in": "r²SCAN", "starting_structure": "a calculated one from the Alexandria database"}, "ground_state": {"method": "r²SCAN", "program": "dft", "energy_above_hull_meV_per_atom": 15, "magnetic_order": "none"}, "notes_on_the_results": {"notes": ["Every transition is moved up by 0.11 eV, which makes the least direct gap 0.48 eV, as in HSE06. The band gap in HSE06 is 0.40 eV, and without phonons nothing is absorbed between the two.", "The transition across r²SCAN's least direct gap, at Z, is allowed: its Kane energy 2|p|²/m is 2.72 eV, as a mean over polarisations (4.1 across c and 0.00 along c). That is summed over the 2 transitions within about 0.03 eV of the lowest.", "Some polarisation reaches 1 per μm at 0.48 eV, and at 1.98 eV all of them do, a spread of 1.51 eV. By axis, it is first reached at 0.48 eV across c and 1.98 eV along c.", "Up to 7 eV, the mean ε₂, smoothed by 0.1 eV, has peaks of 3.5 at 0.6 eV, 18 at 3.0 eV and 12 at 4.1 eV.", "Light of 589 nm lies above the direct gap, so the index there is the real part of a complex one, which we haven't tested and which can change fast with the wavelength. The mean index rises by 0.3271 from 656 to 486 nm, for an Abbe number of 11.4, which doesn't count, since the crystal absorbs at or near those wavelengths.", "Sunlight (AM1.5G) offers 66.9 mA/cm² above the band gap of 0.40 eV, of which a film 500 nm thick on a mirror, with no reflection at its front, absorbs 65.4 by direct transitions. With only the radiative loss of a perfect absorber with that gap, a film's efficiency would be 9.4%.", "Spin–orbit coupling, which is left out, narrows the least direct gap by 0.11 eV, and may move the onsets by as much."]}, "run_times": {"this_property": ["HSE06 single point with band energies, 4 runs (8 atoms, 147 k-points): from 21 s (bands at 2 k-points) to 23 s (bands at 6 k-points) on 16 vCPUs (AMD EPYC), summing to 86 s.", "HSE06 single point (8 atoms, 147 k-points): 14 s on 16 vCPUs (AMD EPYC).", "r²SCAN single point with independent-particle optics (8 atoms, 196 k-points, 98-point k-mesh for the optics, 107 bands, k·p interpolation between the k-points): 57 s on 4 vCPUs (AMD EPYC).", "r²SCAN single point with independent-particle optics (8 atoms, 196 k-points, 1 k-point for the optics, 35 empty bands): 16 s on 4 vCPUs (AMD EPYC).", "Together these used 32 vCPU-minutes."]}}